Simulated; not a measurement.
{"formula": "HfNiPdSn", "space_group": "F-43m", "property": "band gap", "method": {"name": "HSE06, without phonons or spin–orbit coupling", "program": "dft", "known_error": "In our tests HSE06 closed several narrow gaps, of up to 0.3 eV, and an optical one of 0.75 eV. A zero can also be false where the real crystal has a lower symmetry."}, "values": {"band_gap_eV": 0.0, "band_gap_with_spin_orbit_eV": null}, "structure": {"cell": {"a": 6.41}, "sites": [["Hf", "4a", 0, 0, 0], ["Ni", "4c", 0.25, 0.25, 0.25], ["Pd", "4d", 0.75, 0.75, 0.75], ["Sn", "4b", 0.5, 0.5, 0.5]], "relaxed_in": "r²SCAN", "starting_structure": "a calculated one from the Alexandria database"}, "ground_state": {"method": "r²SCAN", "program": "dft", "energy_above_hull_meV_per_atom": 124, "band_gap_eV": 0.0, "band_gap_with_spin_orbit_eV": 0.0, "magnetic_order": "none"}, "notes_on_the_results": {"notes": ["HSE06 with spin–orbit coupling wasn't run, since so plain a metal would have no gap with it either."]}, "run_times": {"this_property": ["HSE06 single point with band energies (4 atoms, 6×6×6 k-mesh, bands at 2 k-points): 14 s on 16 vCPUs (Intel Xeon)."]}}